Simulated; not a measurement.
{"formula": "AgCoPtO4", "space_group": "Imma", "property": "surface energy and band edges", "of": {"face": "(0 0 1)", "terminations": ["Ag, with 2 O at 0.66 Å beneath it as cut", "2 O, with 2 Pt at 0.23 Å beneath it as cut"]}, "method": {"name": "r²SCAN+U (U = 2.3 eV on Co) on a slab", "program": "dft"}, "notes": ["The cut breaks 5.4 Ag–O (2.27 Å), 5.4 Co–O (1.94 Å) and 5.4 Pt–O (2.04 Å) bonds per nm², for the two new faces together.", "The slab's two sides differ, so its energy and stress are their means, and any pair of numbers is in the order of the terminations.", "With a U, the d or f electrons at a face may have several states, and no other was sought.", "The slab is bare and stoichiometric. A learned potential (PET-OMat) chose its cut.", "The values leave out spin–orbit coupling.", "The remaining notes are on the crystal's structure and ground state.", "r²SCAN+U puts Cu's and Ag's filled d levels too high, so such a compound's gap is typically 0.8 to 1.5 eV too narrow, and can close."], "caution": "Some of these results are doubtful; see the notes after them.", "values": {"mean_surface_energy_J_per_m2": null, "ionisation_energy_eV": null, "electron_affinity_eV": null}, "structure": {"cell": {"a": 5.795, "b": 6.385, "c": 8.645}, "sites": [["Ag", "4e", 0, 0.25, 0.6561], ["Co", "4c", 0.25, 0.25, 0.25], ["Pt", "4a", 0, 0, 0], ["O", "8h", 0, 0.0546, 0.2328], ["O", "8i", 0.2186, 0.25, 0.0265]], "relaxed_in": "r²SCAN+U (U = 2.3 eV on Co)", "starting_structure": "a calculated one from the Alexandria database", "slab": {"atoms": 70, "thickness_A": 21.6, "surface_cell": {"a": 5.79, "b": 6.38, "gamma": 90.0}}}, "ground_state": {"method": "r²SCAN+U", "program": "dft", "energy_above_hull_meV_per_atom": 57, "magnetic_order": "none"}, "notes_on_the_results": {"notes": ["As cut, the slab has an electric field inside, from a polar cut or from charge that passes between its sides, and it wasn't relaxed. Another termination of this face needn't have one. Such a field tilts a slab's levels, and makes its energy depend on its thickness. So its figures are unreliable, and none is given as a value."], "on_the_method": {"known_error": "None applies, since it gives no value."}}, "run_times": {"this_property": ["The learned potential PET-OMat, first guess at the structure, which DFT may not use (14 atoms): 7 s on 4 vCPUs (AMD EPYC).", "The learned potential PET-OMat, screening and relaxations of candidate slabs, 3 runs (at most 128 atoms): from 2.0 min (1 face) to 7.8 min (12 faces) on 16 vCPUs (Intel Xeon), summing to 12 min.", "r²SCAN+U single point, 23 runs: from 13 s (28 atoms, 128 k-points) to 7.3 min (140 atoms, 45 k-points, cell with vacuum) on 16 vCPUs, summing to 50 min.", "r²SCAN+U single point, 4 runs: from 9 s (14 atoms, 80 k-points) to 21 s (28 atoms, 48 k-points) on 4 vCPUs, summing to 54 s.", "r²SCAN+U relaxation in a fixed cell, 7 runs (cell with vacuum): from 44 s (84 atoms, 4 k-points, 6 steps) to 7.6 min (140 atoms, 24 k-points, 5 steps) on 16 vCPUs, summing to 23 min.", "HSE06 single point with band energies (14 atoms, 5×5×5 k-mesh, bands at 5 k-points): 25 s on 16 vCPUs (AMD EPYC).", "r²SCAN+U single point with band energies, 2 runs (14 atoms, bands at 1 k-point): 7 s (5×5×5 k-mesh) and 7 s (48 k-points) on 4 vCPUs.", "r²SCAN+U single point with band energies, 2 runs (140 atoms, cell with vacuum): 7.1 min (15 k-points, bands at 17 k-points) and 12 min (16 k-points, bands at 16 k-points) on 16 vCPUs (Intel Xeon).", "HSE06 single point, 3 runs (84 atoms, cell with vacuum): from 2.8 min (4 k-points) to 11 min (8 k-points) on 16 vCPUs, summing to 20 min.", "Together these used 33 vCPU-hours.", "These runs were for 6 cuts of its faces together."]}}